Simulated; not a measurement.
{"step": "SiCl2CH3* → CH3* + SiCl2*", "face": "tetragonal MoSi₂(112)", "about": "Part of a network of reactions for the thermal atomic layer deposition of MoSi2 on itself. The slab was cut from the crystal at rev-vdW-DF2's lattice (a = 3.215, c = 7.867 Å), and is 8.3 Å thick, with its lowest 57% of atoms held and Si outermost. In rev-vdW-DF2 it had the lowest surface energy of 19 endings of 9 low-index faces that aren't polar, each in its smallest cell, at chemical potentials midway between those of the film's equilibria with its two neighbouring solids. In rev-vdW-DF2's tests of this slab with Cl, CO and an adatom, a finer k-mesh than the energies' moved an energy of adsorption by up to 0.02 eV (1.8%), a wider cell (where the site was the same) by 0.03 eV (2.3%), and more held layers by 0.09 eV (7.4%), where the percentages are of those energies' mean size. Its outer atoms shift off their symmetric places, in patterns that lie within 0.02 eV a cell of one another. The film is taken to be this form of the crystal, though it may grow in another, or be amorphous.", "method": "Plane-wave PAW DFT in our DFT code. rev-vdW-DF2 made the structures and vibrations, from starts that learned potentials proposed, and r²SCAN+rVV10, optB88-vdW and RPBE are single points on those structures. optB88-vdW is close kin to rev-vdW-DF2, so their agreement shows little, and RPBE has no dispersion, so it binds large fragments too weakly. A star marks what is adsorbed. Each fragment is alone in its cell on a clean face, where a film that grows is crowded and rough. Energies are electronic, with no zero-point energy unless they say so. The slab is Mo24Si60, with its lowest 48 atoms held, in a cell of 1.24 nm² by 25 Å, with a dipole correction. Its k-mesh is 2×2 shifted for structures and 3×3 for energies, which are extrapolated from a Gaussian smearing of 0.2 eV. Each energy had a search for lower electronic states. rev-vdW-DF2's also tested for a magnet, and the other methods have spin only where it found one. Wavenumbers are with the slab held still, so by the reduced mass the stretch of a bond to one of its atoms is too low, by up to about half where that atom is much the lighter. Reactants and products are each at their lowest found, and apart, from runs that aren't among those timed here. Atoms count as bonded within 1.22 times the sum of their covalent radii plus 0.1 Å, and hollows of different stacking aren't told apart.", "search": "The learned potential PET-MAD began 18 scans and 40 guesses with the bonds half made, and refined the lowest, which it also tried at 24 other places. Another learned potential climbed from 32 copies of the lowest tops. DFT tried 1 of the lowest paths, and a lower one may exist. Moves between sites and conformers are taken to be faster than the step. One calculator jumped between all these structures, which is the likely cause of any warning on its trajectory's energy.", "known_errors": ["Against 15 barriers of small molecules on Ru, Rh, Ir and NiAl, derived from measurements (three are those of functionals that match molecular beams, one of them RPBE), the mean absolute error was 0.41 eV (46% of the mean size) in rev-vdW-DF2, 0.50 (55%) in r²SCAN+rVV10, 0.35 (39%) in optB88-vdW and 0.16 (18%) in RPBE. On average rev-vdW-DF2 put the 7 from the gas 0.56 eV (77%) too low, the 5 splittings on the surface 0.29 eV (31%) too low and the 3 recombinations 0.28 eV (22%) too high. In rev-vdW-DF2, 29 differences between them of over 0.2 eV (0.87 on average) were 58% off, and 86% had the right sign. So rev-vdW-DF2 missed our pass mark (0.2 eV and 25%, with differences under 50% off and 85% right in sign). RPBE met it. Trends between faces are barely tested. No measured case had a halogen, a precursor or a large ligand, or was on Mo or a silicide.", "A random 162 steps were searched again on PET-MAD alone, about three times as hard and from another seed. In rev-vdW-DF2 its top was over 0.1 eV lower (about 14% of a typical barrier) in 24, and that much higher in 11. Only 10 of the lower ones were converged saddles that lead to the products, and those were at most 0.5 eV lower.", "As a test of the program alone, VASP made r²SCAN+rVV10 single points on the same structures for 1099 steps of smaller fragments without spin. Its barriers differed from our DFT code's by a mean 0.004 eV (0.6% of their mean size), and by at most 0.03."], "outcome": "On the lowest proposed path DFT couldn't converge this step's saddle, so the barrier is only an estimate, which may be too high or too low. The top is no stationary point: DFT relaxed it with its reacting coordinates held where PET-MAD's path was highest, and with springs on any other bond within the adsorbate that was about to part. ", "reaction_energy_eV": {"rev-vdW-DF2": -0.14, "r²SCAN+rVV10": -0.18, "optB88-vdW": -0.06, "RPBE": 0.06, "range": "0.24 eV, 218% of their mean size (0.12 eV without RPBE)", "signs": "differ, but only by RPBE's"}, "in_rev-vdW-DF2": {"apart": {"SiCl2CH3*": "Si to 1 Si", "CH3*": "C to 1 Si", "SiCl2*": "Si to 1 Mo and 1 Si"}, "at_the_top": {"bonds_to_the_slab_Å": {"C1–Si(s)": [2.17], "Si5–Mo(s)": [2.48], "Si5–Si(s)": [2.59, 2.92]}, "own_bonds_Å": {"C1–H2": 1.11, "C1–H3": 1.1, "C1–H4": 1.1, "C1–Si5": 2.15, "Si5–Cl6": 2.1, "Si5–Cl7": 2.12}, "bader_charge_e": -0.43, "bader_charges_e": {"C1": -0.77, "H2": 0.08, "H3": 0.06, "H4": 0.06, "Si5": 1.62, "Cl6": -0.74, "Cl7": -0.74}, "work_function_eV": {"clean": 4.58, "with_it": 4.54}, "d_band_centre_of_the_bonded_atoms_when_clean_eV": -0.28, "largest_move_of_a_slab_atom_Å": 0.23, "wavenumbers_cm-1": "149i 42 60 90 123 127 183 210 273 287 391 458 482 636 724 1222 1358 1378 2902 2946 3028"}}, "run_times": ["a search for a fragment's poses with the learned potential PET-MAD (91 atoms): 535 s on 16 vCPUs (AMD EPYC).", "a search for a step's saddles with the learned potential PET-MAD (91 atoms): 1,991 s on 16 vCPUs (AMD EPYC).", "rev-vdW-DF2 search for a saddle and its ends in our DFT code, with the learned potential PET-MAD choosing the steps, 2 runs (91 atoms): 630 to 973 s each on 16 vCPUs (AMD EPYC).", "rev-vdW-DF2 relaxation of a slab in our DFT code (84 atoms): 23 s on 16 vCPUs (AMD EPYC).", "rev-vdW-DF2 single point on a slab in our DFT code, with a search for lower electronic states, 3 runs (84 to 91 atoms): 16 to 284 s each on 16 vCPUs (AMD EPYC).", "r²SCAN+rVV10 single point on a slab in our DFT code, with a search for lower electronic states, 2 runs (84 to 91 atoms): 92 to 148 s each on 16 vCPUs (AMD EPYC).", "optB88-vdW single point on a slab in our DFT code, with a search for lower electronic states, 2 runs (84 to 91 atoms): 29 to 64 s each on 16 vCPUs (AMD EPYC).", "RPBE single point on a slab in our DFT code, with a search for lower electronic states, 2 runs (84 to 91 atoms): 41 to 50 s each on 16 vCPUs (AMD EPYC).", "searches for saddles and their ends with a learned potential, and not DFT (91 atoms): 15 s on one shared H100.", "rev-vdW-DF2 force constants of an adsorbate by finite differences in our DFT code, 2 runs (91 atoms): 339 to 520 s each on 16 vCPUs (AMD EPYC)."]}